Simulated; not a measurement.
{"formula": "Mg2Zn7", "space_group": "R-3m", "property": "plasma frequency and Fermi velocity", "method": {"name": "r²SCAN", "program": "The DFT code and BoltzTraP2 26.3.1", "known_error": "In our tests on 28 metals, its plasma frequencies missed the measured ones by 13% in the median and were mostly too high, most of all in the magnets Fe and FeSn, at 1.7 and 2.6 times the measured."}, "notes": ["BoltzTraP2 interpolated the bands from 5576 irreducible k-points. The sums over the Fermi surface are at 300 K, without spin–orbit coupling. The plasma frequency is Drude's, unscreened. All electrons are taken to have one mean free path λ, which isn't calculated. Correlations that make electrons heavier are left out."], "structure": {"cell": {"a": 5.125, "c": 37.786}, "sites": [["Mg", "6c", 0, 0, 0.3499], ["Mg", "6c", 0, 0, 0.4519], ["Zn", "3a", 0, 0, 0], ["Zn", "6c", 0, 0, 0.1107], ["Zn", "6c", 0, 0, 0.2227], ["Zn", "9d", 0.5, 0, 0.5], ["Zn", "18h", 0.165, 0.835, 0.7214]], "relaxed_in": "r²SCAN", "starting_structure": "a calculated one from the Alexandria database"}, "values": {"plasma_frequency_eV": 5.35, "rms_fermi_velocity_1e5_m_per_s": 8.38, "resistivity_times_mean_free_path_1e-16_ohm_m2": 15.6, "lowest_plasma_frequency_eV": 4.94, "highest_plasma_frequency_eV": 5.54, "resistivity_times_mean_free_path_along_best_axis_1e-16_ohm_m2": 14.7, "resistivity_times_mean_free_path_along_worst_axis_1e-16_ohm_m2": 18.0}, "ground_state": {"method": "r²SCAN", "program": "dft", "energy_above_hull_meV_per_atom": 32, "magnetic_order": "none"}, "notes_on_the_results": {"notes": ["The plasma frequency is 5.54 eV in the ab plane and 4.94 along c, with a root mean square of 5.35. On their own k-mesh, these sums have 0.25 states per eV and atom at the Fermi level.", "The resistivity times λ is 14.7 × 10⁻¹⁶ Ω m² in the ab plane and 18.0 along c, with a harmonic mean of 15.6."]}, "run_times": {"this_property": ["r²SCAN single point with band energies, 13 runs (18 atoms, 200 k-points): from 10 s (bands at 42 k-points) to 1.8 min (bands at 1,859 k-points) on 16 vCPUs (AMD EPYC), summing to 11 min.", "BoltzTraP2, band interpolation and Boltzmann transport, 5 runs (18 atoms, 7 bands): from 7 s (42 irreducible k-points) to 27 s (1,740 irreducible k-points) on 4 vCPUs (Intel Xeon), summing to 77 s.", "BoltzTraP2, band interpolation and Boltzmann transport (18 atoms, 7 bands, 5,576 irreducible k-points): 2.1 min on 32 vCPUs (Intel Xeon).", "Together these used 4.0 vCPU-hours."]}}